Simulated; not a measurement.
{"formula": "ZrTiCo2", "space_group": "P4/mmm", "property": "magnetocrystalline anisotropy and orbital moments", "method": {"name": "r²SCAN with spin–orbit coupling, in the projected form, by second variation, summed by tetrahedra", "program": "dft", "known_error": "On 20 ferromagnetic metals in our tests, given their measured structures and orders, it had the measured easy direction for 16 and the anisotropy constant within a factor of two for 10, but another order can reverse its sign. r²SCAN has no unique form for spins that can tilt. On 60 random magnets with small cells, in the DFT code but with smearing, older PAW data and coarser k-meshes, the spin–orbit part in its multicollinear form, which we trust less, differed from the projected form's by a median of 21%, and had the other sign for 6. In the projected form, second variation came within 10% of self-consistent runs for 56 of the 58 of those that had both."}, "notes": ["The anisotropy is for 0 K, and includes the dipolar energy. We haven't tested the orbital moments against measurements.", "The remaining notes are on the crystal's structure and ground state.", "r²SCAN puts the magnetic metals Cr, Fe and Co too low in energy beside many of their compounds, so one that has been made can seem unstable, most of all where that element is among its competing phases.", "r²SCAN can give a metal moments that are too large, or that the real one lacks, and can choose the wrong order."], "structure": {"cell": {"a": 3.083, "c": 6.27}, "sites": [["Zr", "1a", 0, 0, 0], ["Ti", "1b", 0, 0, 0.5], ["Co", "2h", 0.5, 0.5, 0.2723]], "relaxed_in": "r²SCAN", "starting_structure": "a calculated one from the Alexandria database"}, "values": {"anisotropy_constant_MJ_per_m3": -0.15, "anisotropy_energy_meV_per_magnetic_atom": -0.029, "easy_plane_at_right_angles_to": "c", "direction_is_clear_of_the_k_point_error": true, "field_that_turns_it_out_of_the_plane_T": 1.0, "spin_magnetisation_T": 0.38, "orbital_moments_μB": {"spins along c": {"Zr": -0.01, "Ti": -0.01, "Co": 0.049}, "spins along a": {"Zr": -0.007, "Ti": -0.016, "Co": 0.05}}}, "ground_state": {"method": "r²SCAN", "program": "dft", "energy_above_hull_meV_per_atom": 33, "magnetic_order": "ferromagnetic"}, "notes_on_the_results": {"notes": ["Spin–orbit coupling is added to the collinear state by second variation. In r²SCAN the spin moments within atomic spheres are Zr −0.14, Ti −0.33, Co 1.46 μB. The magnetic atoms are taken to be those of Co.", "The spins lie in the plane at right angles to c. Along c they cost 0.0286 meV per magnetic atom more, so K = −0.154 MJ/m³, to within about 0.008 from the k-points and how they are summed.", "In meV per magnetic atom, the energy along a less that along c is made of −0.0275 from spin–orbit coupling in second variation with smearing, −0.0023 from removing the smearing and +0.0012 from the dipolar fields between the atoms (without a sample's shape). Half the change in each element's spin–orbit energy is Zr −0.0030, Ti +0.0042, Co −0.0285. That splits what two elements cause together equally between them, and would add up to the first part if second order were exact.", "Orbital moments are means over a site's atoms, projected on orthogonalised (Löwdin) atomic orbitals, in second variation, and positive where parallel to the atom's spin.", "As a magnet it has no easy axis, and so no magnetic hardness.", "The dipolar part is summed over the spin density of the run without spin–orbit coupling. It leaves out each atom's field on itself, taking an atom to be all the points that lie nearest to it. With touching spheres as the atoms, it would be +0.0017 meV per magnetic atom, in place of +0.0012.", "In its projected form, r²SCAN sees the spin density only along the direction that is being tested, so a tilt of the spins away from that direction has no exchange field.", "The finest k-mesh has 4,608 points. The directions' energies are summed on it by tetrahedra, which have no smearing but converge more slowly with the k-mesh. The density, the spin and orbital moments and the elements' shares have a Gaussian smearing of 0.1 eV. The PAW data and the cutoff, of 561 eV, are the defaults of the DFT code."]}, "run_times": {"this_property": ["r²SCAN single point (4 atoms, 576 k-points, spin-polarised): 13 s on 4 vCPUs (Intel Xeon).", "NumPy and SciPy, dipolar sum over the spin density: 2 s on 4 vCPUs (Intel Xeon).", "r²SCAN single point with force-theorem magnetic anisotropy, continued from the converged state (4 atoms, 576 k-points, 4,608-point k-mesh for the non-self-consistent bands, spin-polarised): 2.0 min on 4 vCPUs (Intel Xeon).", "Together these used 9.0 vCPU-minutes."]}}